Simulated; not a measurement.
{"formula": "W3Mo", "space_group": "Fm-3m", "property": "Raman spectrum", "method": {"name": "harmonic modes at Γ, from force constants by perturbation theory in r²SCAN", "program": "The DFT code, with our own scripts for the modes and their symmetries", "known_error": "In our tests on 8 metals, half of 23 measured Raman lines were met within 2.1%, but three were 13 to 15% off."}, "notes": ["The lines' areas aren't calculated.", "The k-points can move a metal's low modes far: in our tests a denser mesh raised one by half in one metal, and made a large imaginary one real in another.", "The values leave out spin–orbit coupling."], "caution": "Some of these results are doubtful; see the notes after them.", "structure": {"cell": {"a": 6.329}, "sites": [["W", "4a", 0, 0, 0], ["W", "8c", 0.25, 0.25, 0.25], ["Mo", "4b", 0.5, 0.5, 0.5]], "relaxed_in": "r²SCAN", "starting_structure": "a calculated one from the Open Quantum Materials Database"}, "values": {"lines_allowed_by_symmetry": 1, "strongest_line_cm-1": 177, "strongest_line_percent_of_area": null, "strongest_line_efficiency_1e-9_per_cm_per_sr": null, "total_efficiency_1e-9_per_cm_per_sr": null, "lines": [{"frequency_cm-1": 177, "symmetry": "T2g", "kinetic_energy_and_motion": "W 100%"}], "optical_modes_by_where_symmetry_allows_them": {"Raman": "T2g", "infrared": "2T1u"}}, "ground_state": {"method": "r²SCAN", "program": "dft", "energy_above_hull_meV_per_atom": 2, "magnetic_order": "none"}, "notes_on_the_results": {"notes": ["In r²SCAN the crystal has no gap, so any laser would be in resonance.", "A separate calculation of its harmonic spectrum, by frozen waves, found no imaginary mode at its own wavevectors."]}, "run_times": {"this_property": ["r²SCAN DFPT Γ-point phonons with their ground state (4 atoms, 15×15×15 k-mesh): 1.9 min on 16 vCPUs (AMD EPYC)."]}}